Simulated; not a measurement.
{"formula": "ZrCoCuIn", "space_group": "F-43m", "property": "magnetic moments under pressure", "method": {"name": "r²SCAN, from cells of slightly less and more volume with the shape and atoms relaxed, at 0 K", "program": "dft", "known_error": "In our tests of r²SCAN on three strongly magnetic metals, the net moment's fall with pressure was within 12% of the measured one in two of them, but three times too small in YFe₂, and in 29 crystals whose d ln m/d ln V was 1 or more, another meta-GGA found no magnetic order in half, and typically differed by a factor of two in the rest."}, "notes": ["The remaining notes are on the crystal's structure and ground state.", "r²SCAN puts the magnetic metals Cr, Fe and Co too low in energy beside many of their compounds, so one that has been made can seem unstable, most of all where that element is among its competing phases.", "r²SCAN can give a metal moments that are too large, or that the real one lacks, and can choose the wrong order."], "caution": "The crystal's structure or ground state is in some doubt; see the notes after the results.", "values": {"log_moment_slope_with_log_volume": 0.97, "hydrostatic_bulk_modulus_GPa": 129}, "structure": {"cell": {"a": 6.364}, "sites": [["Zr", "4a", 0, 0, 0], ["Co", "4c", 0.25, 0.25, 0.25], ["Cu", "4d", 0.75, 0.75, 0.75], ["In", "4b", 0.5, 0.5, 0.5]], "relaxed_in": "r²SCAN", "starting_structure": "a calculated one from the Open Quantum Materials Database"}, "ground_state": {"method": "r²SCAN", "program": "dft", "energy_above_hull_meV_per_atom": 35, "magnetic_order": "antiferromagnetic"}, "notes_on_the_results": {"notes": ["With 2% less and more volume (steps of 0.02 in ln V), and the shape and atoms relaxed, in the same magnetic order, the pressure changes by +2.70 and −2.47 GPa, which is a bulk modulus of 129 GPa.", "The integral of the spin density's size, which is 0.50 μB per atom, changes by −1.99% when squeezed and by +1.91% when stretched, so d ln m/d ln V is 0.97.", "The remaining notes are on the crystal's structure and ground state.", "In its magnetic order, a distortion strains the crystal by up to 0.2% and shifts atoms by up to 0.01 Å, which is averaged out in the structure that is given."]}, "run_times": {"this_property": ["r²SCAN relaxation in a fixed cell, 5 runs (8 atoms, 864 k-points, spin-polarised): from 18 s (1 step) to 62 s (4 steps) on 16 vCPUs (Intel Xeon), summing to 3.3 min."]}}